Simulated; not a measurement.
{"formula": "BaIn(BO3)F2", "space_group": "P6_3/m", "property": "lattice thermal conductivity", "of": {"temperature_K": 600}, "method": {"name": "the phonons' Boltzmann equation with three-phonon, four-phonon and isotope scattering, and wave-like tunnelling between branches, on forces from r²SCAN", "program": "The DFT code, phono3py 4.13 and FourPhonon 1.3, with our own scripts for the force constants", "known_error": "In our tests near 300 K, some in PBEsol, crystals that were too anharmonic for this method or had imaginary modes came out at 0.3 to 4 times the measured value."}, "notes": ["The crystal is taken as perfectly ordered, and any mixing of its elements on one kind of site, as in a solid solution, would usually lower the conductivity, and greatly if their masses differ widely.", "Wavevectors q are in the reciprocal axes of the conventional cell.", "The remaining notes are on the crystal's structure and ground state.", "The gap in r²SCAN is typically 20 to 30% too narrow, by our tests."], "caution": "Some of these results are doubtful; see the notes after them.", "values": {"conductivity_W_per_m_K": null}, "structure": {"cell": {"a": 5.022, "c": 9.76}, "sites": [["Ba", "2b", 0, 0, 0], ["In", "2c", "1/3", "2/3", 0.25], ["B", "2d", "2/3", "1/3", 0.25], ["O", "6h", 0.3673, 0.0962, 0.25], ["F", "4f", "1/3", "2/3", 0.0336]], "relaxed_in": "r²SCAN", "starting_structure": "a calculated one from the Open Quantum Materials Database"}, "ground_state": {"method": "r²SCAN", "program": "dft", "energy_above_hull_meV_per_atom": 66, "magnetic_order": "none"}, "notes_on_the_results": {"notes": ["The conductivity isn't settled, since at 600 K the calculated widths of its phonons are on average 12.6% of their frequencies, and we trust this perturbation theory only up to 8%. Without four-phonon scattering, whose calculated rates are unsure once they are so high, the mean width would be 7.7%. The fitted force constants give no imaginary phonon.", "The solution itself came to 0.88 W/(m K), as a mean over directions. That and the figures below may be far off, and count as no values. In our tests, crystals that were too anharmonic mostly came out at 0.4 to 0.9 times their measured conductivities, but CuI at 4 times. The force constants were fitted to the forces in 84 randomly displaced supercells, with Born charges found by perturbation theory with r²SCAN.", "By direction, the solution came to 0.81 W/(m K) in the plane of a and b, and 1.02 along c.", "The heat capacity is 2.79 MJ/(m³ K). In displacements as large as classical thermal motion's, the cubic forces are 24% of the harmonic ones. The strongest bonds set that figure, which says little of a loosely held atom. Over all the modes, most of which carry little heat, the phonons' widths are on average 12.6% of their frequencies, and would be 7.7% without four-phonon scattering. Four-phonon collisions make 25% of the scattering of those that carry the heat.", "Half of the heat is carried by phonons below 56 cm⁻¹, and nine tenths below 338, in a spectrum that reaches 1352 and whose widest gap runs from 939 to 1275. Half is carried by free paths of over 1.8 nm, in modes that hold 1.3% of the heat capacity. Half is carried by phonons that are faster than 2.1 km/s, and half by those that live longer than 1.1 ps. These medians follow whichever modes still carry the heat, so more scattering can raise them.", "By frequency, in steps of 50 cm⁻¹ from zero, the shares of the heat are 44, 27, 5, 3, 3, 5, 4, 2 and 4%, with 3% above 450. By branch, counted from the lowest at each wavevector, the first 6 carry 16, 20, 16, 4, 8 and 4%, and the other 42 together 33%.", "These are the 8 modes with the largest shares of the heat on this mesh of 405 wavevectors, each with its number of equivalent wavevectors, its frequency, speed and lifetime, and their joint share: branch 3 at q = (1/9, 0, 0), ×6, 41 cm⁻¹, 4.3 km/s, 2.1 ps, 4.8%; branch 3 at q = (1/9, 0, 1/5), ×12, 48 cm⁻¹, 4.1 km/s, 1.5 ps, 4.7%; branch 2 at q = (1/9, 0, 1/5), ×12, 28 cm⁻¹, 2.3 km/s, 4.5 ps, 4.5%; branch 2 at q = (1/9, 0, 0), ×6, 21 cm⁻¹, 2.4 km/s, 6.0 ps, 4.2%; branch 3 at q = (0, 0, 1/5), ×2, 28 cm⁻¹, 4.0 km/s, 7.1 ps, 3.7%; branch 1 at q = (1/9, 0, 1/5), ×12, 26 cm⁻¹, 2.3 km/s, 3.2 ps, 3.1%; branch 5 at q = (1/9, 0, 2/5), ×12, 65 cm⁻¹, 3.6 km/s, 1.5 ps, 3.0%; branch 1 at q = (0, 0, 1/5), ×2, 17 cm⁻¹, 2.5 km/s, 10 ps, 2.1%. The modes nearest Γ also stand for the longer waves that the mesh misses, so their shares, and those of the lowest frequencies, depend on the mesh. The four-phonon rates are sampled at random, so the lifetime and share of a mode that is scattered mostly that way can be far off.", "It would be 22% higher without four-phonon scattering, 2% higher with one isotope of each element, and the same by relaxation times. Tunnelling between modes gives 47% of it, or 0.41 W/(m K), which is left out of the shares of the heat above. Our own correction for the longest sound waves, which phono3py's mesh samples poorly, gives 7% of the conductivity. In grains of 100 nm, whose walls scatter every phonon, it is 0.85 W/(m K), or 97% as much. That includes 0.41 W/(m K) of tunnelling, which was calculated again with the walls' scattering added to the modes' widths. Of the heat in those grains, tunnelling aside, half is carried below 62 cm⁻¹ and nine tenths below 347, and the lowest three branches carry 49%. With tunnelling, the conductivity within such a grain is 0.79 W/(m K) along a, 0.79 along b and 0.98 along c. Tunnelling isn't calculated again for the mean values without four-phonon scattering and with one isotope of each element, but is held at 0.41 W/(m K).", "By the fitted force constants, the lowest optical mode at Γ is 72 cm⁻¹, moving the atoms mostly perpendicular to c, with 98% of its kinetic energy on Ba; and the lowest mode of the waves that double the cell, at M, is 40 cm⁻¹, with 43% of its kinetic energy on In, 37% on Ba and 11% on O. Under 40 cm⁻¹ the fit can be off by tens of cm⁻¹, and can hide a weak instability. A mode can be low because its atoms are heavy, so these shares needn't show which atom is held most loosely.", "At 600 K its phonons are strongly damped. Heat then also shifts their frequencies, which is left out, and can change the value by a third or more.", "A separate calculation of its harmonic spectrum, by frozen waves, found no imaginary mode at its own wavevectors."]}, "run_times": {"this_property": ["Drawing of randomly displaced supercells: 2 s on 4 vCPUs (Intel Xeon).", "r²SCAN single point, 72 runs: from 7 s (64 atoms, 6 k-points) to 34 s (80 atoms, 6 k-points) on 16 vCPUs, summing to 13 min.", "r²SCAN single point, 16 runs (48 atoms): from 13 s (6 k-points) to 17 s (2×2×2 k-mesh) on 4 vCPUs (AMD EPYC), summing to 4.1 min.", "r²SCAN DFPT permittivity and Born charges with their ground state (16 atoms, 75 k-points, further k-points of its own for the field's response): 10 s on 16 vCPUs (Intel Xeon).", "phono3py and FourPhonon, phonon Boltzmann transport with three-phonon scattering and randomly sampled four-phonon processes, after a fit of force constants to given forces (16 atoms, 405 three-phonon q-points): 3.5 min on 16 vCPUs (AMD EPYC).", "Together these used 4.8 vCPU-hours."]}}